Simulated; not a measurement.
{"material": "amorphous SiO₂/largely crystalline HfO₂ with an oxide layer of 75% Ge and 25% Nb", "family": "dipole layers between amorphous silica and largely crystalline hafnia", "design": {"dopant": "Nb", "codopant": "Ge", "share": 75}, "added_cations_1e14_per_cm2": {"Ge": 5.44, "Nb": 1.81}, "method": "Learned potentials made this structure. NEP89 quenched the two films, and PET-MAD relaxed them, and then, with every mass set to 25 u, melted the middle of the stack at 5000 K, held it at 3200 K for 4.5 ps, cooled it to 1400 K in 9 ps and then to 100 K, and relaxed it. r²SCAN at 500 eV (PAW, Γ point, dipole correction) then relaxed it for up to 12 steps, towards 0.12 eV/Å. Atoms tagged 0 stayed where the potentials put them, and those tagged 2 moved as one body. The undoped stacks' and crystalline oxides' values were calculated beforehand in the DFT code, with the same PAW files. A threshold shift is the vacuum step of a blank, which is the same stack with a layer of HfO₂, less this stack's.", "check_against_measurements": "This method missed its check: for six elements, differences between mean shifts were 0.32 V off, where 0.25 was allowed and predicting no change gives 0.44. That supports a large change's direction, and not its size. The other quantities are unchecked. No measured shift was compared for Ge. No measured shift was compared for Nb.", "limits": "There is no silicon channel, gate metal or fixed charge, and the layer was put at the interface by hand. The potentials have no explicit long-range electrostatics. PET-MAD's energies favour large dipoles more than r²SCAN's do, so it probably exaggerates differences between layers. The slab's free faces can set its gap. The melt's height is fixed by an assumed volume for each oxide, which the added thickness mostly repeats.", "note": "This is one small glass. Its step scatters from glass to glass by 0.6 to 1.2 V, depending on the layer, so only the mean of many is a prediction. A state's shares are as the DFT code divides it among the atoms, and another division would give other shares.", "zero_of_the_shifts": "The blank only adds HfO₂ to HfO₂, which should shift nothing, yet its vacuum step lies 0.26 ± 0.05 V from that of the stack with no layer, for an unknown cause. So the zero of these shifts is unsure by about that much, and those from the blank were mostly more negative than the measured ones. This layer's mean shift is negative from the blank and positive from the stack with no layer, so the calculation doesn't show which way it moves a threshold.", "threshold_shift_of_all_cells_V": {"mean": -0.084, "standard_error": 0.078, "cells": 128, "mean_from_the_stack_with_no_layer": 0.18}, "r2SCAN": {"vacuum_step_hafnia_less_silica_eV": -1.845, "slab_gap_eV": 3.983, "highest_filled_state_shares": {"O": 0.95, "Si": 0.0, "Hf": 0.05, "Ge": 0.0, "Nb": 0.0}, "lowest_empty_state_shares": {"O": 0.41, "Si": 0.0, "Hf": 0.22, "Ge": 0.09, "Nb": 0.28}, "threshold_shift_V": 0.275, "largest_force_left_eV_per_angstrom": 0.114, "dopants": {"Ge": {"effective_coordination_number": 4.08, "oxygen_bond_angstrom": 1.763, "share_of_its_oxygens_on_Si": 0.19, "share_of_its_oxygens_on_Hf": 0.43}, "Nb": {"effective_coordination_number": 4.86, "oxygen_bond_angstrom": 1.918, "share_of_its_oxygens_on_Si": 0.0, "share_of_its_oxygens_on_Hf": 0.5}}, "Si_O_Si_bridges": 44, "oxygens_on_one_Si": 8, "O_O_bonds": 0}, "structure_from_the_learned_potentials": {"cell_angstrom": [10.5, 10.5, 29.0], "elements": "O Si Si O O Si Si O O Si O O O O O O Si Si O O O O O Si O O O O O Si O O Si Si Si O O O O O Si O Si O O Si O Si O O O O O O Si Si Si O Si O Si O O O O O Si Si Si O O O O O O O Hf O O Hf Hf O Hf O Hf O O Hf O O O Hf O O Hf O Hf O O Hf O O O O Hf O O O Hf Hf O O O Hf O Hf O Hf O O O Hf O Hf O Hf O O O Hf O O Hf O O Hf O Hf O O O Hf O O Ge O O Nb O O Ge Ge O Ge O Ge O O O O Ge O O Nb O O O O O", "tags": "0111011010010010000011001111000001011000110100110100011000110100110110001221211212112121121222211112112222122112222121112112211212111221221121221111111111111111111111111", "positions_angstrom": [[3.617, 1.126, 7.266], [0.379, 2.008, 11.551], [8.203, 0.71, 11.774], [8.14, 0.794, 10.157], [2.63, 7.328, 5.439], [7.106, 5.674, 11.555], [3.376, 1.488, 11.346], [6.095, 4.151, 5.676], [7.784, 6.874, 12.521], [1.507, 3.139, 6.062], [9.418, 0.23, 5.893], [1.882, 7.893, 10.075], [2.141, 4.634, 5.823], [0.182, 6.115, 5.885], [6.215, 2.91, 10.021], [10.441, 2.784, 5.73], [6.279, 2.517, 5.867], [1.749, 6.162, 6.215], [7.219, 9.412, 6.745], [8.988, 1.961, 7.816], [4.225, 0.212, 11.797], [0.426, 3.584, 12.047], [2.459, 2.173, 5.165], [8.832, 9.543, 6.846], [6.497, 4.332, 12.267], [4.531, 8.25, 11.092], [8.672, 7.744, 10.351], [3.041, 9.009, 13.638], [9.32, 8.074, 6.45], [2.61, 7.685, 8.535], [4.846, 8.746, 6.206], [6.202, 2.205, 7.465], [6.778, 5.261, 6.667], [2.546, 9.266, 18.641], [9.443, 6.507, 6.821], [0.064, 1.595, 9.957], [6.941, 1.651, 12.25], [1.699, 2.822, 7.657], [9.465, 6.393, 8.453], [7.808, 2.2, 5.415], [8.781, 8.12, 11.926], [5.983, 6.27, 10.552], [3.26, 8.761, 5.983], [0.21, 5.949, 10.564], [5.09, 1.649, 5.15], [9.194, 1.832, 6.191], [3.072, 1.585, 9.751], [1.062, 7.088, 11.31], [9.324, 9.931, 8.344], [8.286, 5.13, 10.576], [3.969, 6.852, 8.849], [2.619, 8.9, 7.46], [6.53, 4.688, 8.166], [10.429, 7.996, 12.16], [6.026, 2.88, 11.629], [3.077, 2.262, 8.293], [6.088, 8.315, 7.112], [6.265, 6.781, 6.622], [9.259, 6.263, 9.981], [9.617, 1.319, 12.33], [3.602, 1.123, 5.635], [4.416, 2.674, 11.831], [8.343, 5.433, 6.322], [1.749, 6.509, 7.823], [8.208, 9.618, 12.207], [4.818, 8.804, 16.113], [5.746, 3.326, 8.544], [9.314, 0.943, 9.058], [5.152, 7.447, 9.843], [5.972, 8.356, 8.745], [3.092, 10.142, 5.132], [4.138, 3.494, 8.393], [0.956, 7.982, 15.607], [0.214, 7.937, 21.844], [0.263, 9.688, 23.799], [5.997, 5.01, 17.851], [1.629, 9.686, 22.324], [8.57, 8.401, 14.962], [4.398, 1.163, 15.598], [6.878, 2.679, 22.343], [10.445, 7.916, 19.662], [5.466, 0.934, 21.854], [4.814, 0.107, 17.207], [6.509, 2.98, 20.147], [9.469, 4.43, 23.435], [3.436, 4.013, 19.11], [8.321, 9.684, 23.864], [4.926, 5.645, 15.957], [2.598, 3.293, 16.857], [7.989, 4.429, 22.056], [3.766, 1.295, 18.504], [6.877, 6.18, 22.342], [3.064, 9.684, 23.858], [8.323, 6.184, 23.864], [1.628, 2.685, 22.321], [6.747, 9.508, 20.209], [2.501, 5.824, 18.627], [9.853, 2.882, 16.252], [2.686, 9.721, 17.094], [6.881, 9.681, 22.338], [9.018, 0.91, 18.3], [1.157, 6.024, 20.211], [5.507, 2.68, 23.815], [5.462, 4.429, 21.856], [1.627, 6.186, 22.324], [2.744, 7.937, 22.04], [3.315, 6.415, 16.939], [7.992, 7.931, 22.051], [9.468, 7.932, 23.434], [10.137, 4.516, 19.731], [9.447, 9.622, 19.976], [5.463, 7.925, 21.855], [8.322, 2.679, 23.868], [9.47, 0.933, 23.433], [5.508, 6.178, 23.815], [2.969, 8.129, 15.419], [0.212, 4.435, 21.843], [7.758, 2.43, 18.738], [9.33, 2.624, 20.102], [9.442, 8.435, 17.69], [0.265, 2.686, 23.8], [5.31, 4.603, 19.759], [8.497, 4.248, 18.408], [4.211, 4.434, 23.436], [5.507, 9.682, 23.805], [7.813, 9.744, 18.491], [6.618, 6.122, 20.228], [2.746, 0.934, 22.038], [1.043, 1.435, 17.923], [4.211, 7.933, 23.436], [0.706, 4.775, 17.922], [6.462, 0.91, 18.24], [10.496, 0.948, 19.709], [2.742, 4.438, 22.04], [0.264, 6.184, 23.801], [5.531, 7.896, 19.808], [0.217, 0.939, 21.842], [4.212, 0.932, 23.435], [4.117, 9.137, 19.053], [9.213, 6.371, 19.458], [7.994, 0.932, 22.048], [7.778, 6.102, 17.803], [3.065, 2.685, 23.851], [3.065, 6.187, 23.856], [10.369, 4.578, 16.246], [1.866, 1.464, 11.955], [4.853, 3.816, 15.358], [6.649, 8.514, 15.21], [1.587, 9.915, 19.857], [6.838, 7.882, 18.273], [4.388, 9.172, 12.572], [2.545, 2.494, 18.536], [6.677, 6.694, 15.909], [0.395, 1.429, 16.231], [1.863, 6.15, 12.417], [9.971, 8.752, 15.984], [4.08, 6.369, 19.75], [1.435, 2.637, 20.026], [2.775, 3.688, 13.686], [5.868, 9.016, 13.56], [1.389, 4.594, 13.157], [4.116, 6.704, 14.563], [9.125, 5.762, 16.374], [3.312, 2.672, 15.23], [6.978, 9.864, 16.468], [1.715, 7.827, 18.588], [1.648, 1.599, 15.071], [0.634, 4.968, 14.724], [9.978, 0.015, 15.876]]}, "structure_after_r2SCAN": {"cell_angstrom": [10.5, 10.5, 29.0], "elements": "O Si Si O O Si Si O O Si O O O O O O Si Si O O O O O Si O O O O O Si O O Si Si Si O O O O O Si O Si O O Si O Si O O O O O O Si Si Si O Si O Si O O O O O Si Si Si O O O O O O O Hf O O Hf Hf O Hf O Hf O O Hf O O O Hf O O Hf O Hf O O Hf O O O O Hf O O O Hf Hf O O O Hf O Hf O Hf O O O Hf O Hf O Hf O O O Hf O O Hf O O Hf O Hf O O O Hf O O Ge O O Nb O O Ge Ge O Ge O Ge O O O O Ge O O Nb O O O O O", "tags": "0111011010010010000011001111000001011000110100110100011000110100110110001221211212112121121222211112112222122112222121112112211212111221221121221111111111111111111111111", "positions_angstrom": [[3.617, 1.126, 7.266], [0.38, 2.0, 11.482], [8.185, 0.761, 11.75], [8.127, 0.854, 10.136], [2.63, 7.328, 5.439], [7.072, 5.684, 11.548], [3.355, 1.527, 11.314], [6.095, 4.151, 5.676], [7.728, 6.907, 12.493], [1.507, 3.139, 6.062], [9.418, 0.23, 5.893], [1.833, 7.971, 10.021], [2.141, 4.634, 5.823], [0.182, 6.115, 5.885], [6.176, 2.928, 10.038], [10.441, 2.784, 5.73], [6.279, 2.517, 5.867], [1.749, 6.162, 6.215], [7.219, 9.412, 6.745], [8.988, 1.961, 7.816], [4.237, 0.23, 11.59], [0.402, 3.614, 11.808], [2.459, 2.173, 5.165], [8.832, 9.543, 6.846], [6.459, 4.358, 12.28], [4.43, 8.218, 11.002], [8.582, 7.758, 10.324], [2.85, 9.094, 13.371], [9.32, 8.074, 6.45], [2.61, 7.685, 8.535], [4.846, 8.746, 6.206], [6.202, 2.205, 7.465], [6.778, 5.261, 6.667], [2.275, 9.346, 18.24], [9.443, 6.507, 6.821], [0.09, 1.521, 9.918], [6.937, 1.695, 12.257], [1.699, 2.822, 7.657], [9.465, 6.393, 8.453], [7.808, 2.2, 5.415], [8.709, 8.169, 11.893], [5.951, 6.259, 10.542], [3.26, 8.761, 5.983], [0.144, 6.034, 10.589], [5.09, 1.649, 5.15], [9.194, 1.832, 6.191], [3.015, 1.634, 9.747], [1.003, 7.221, 11.252], [9.324, 9.931, 8.344], [8.254, 5.136, 10.579], [3.969, 6.852, 8.849], [2.619, 8.9, 7.46], [6.53, 4.688, 8.166], [10.364, 8.12, 12.091], [6.001, 2.902, 11.644], [3.077, 2.262, 8.293], [6.088, 8.315, 7.112], [6.265, 6.781, 6.622], [9.198, 6.286, 9.969], [9.61, 1.362, 12.293], [3.602, 1.123, 5.635], [4.395, 2.673, 11.882], [8.343, 5.433, 6.322], [1.749, 6.509, 7.823], [8.154, 9.672, 12.154], [4.596, 8.823, 15.858], [5.746, 3.326, 8.544], [9.31, 0.935, 9.042], [5.149, 7.434, 9.811], [5.972, 8.356, 8.745], [3.092, 10.142, 5.132], [4.138, 3.494, 8.393], [0.749, 8.032, 15.255], [-0.086, 8.028, 21.432], [-0.037, 9.779, 23.387], [5.755, 5.008, 17.481], [1.329, 9.777, 21.912], [8.351, 8.424, 14.689], [4.196, 1.17, 15.222], [6.578, 2.771, 21.931], [10.189, 8.008, 19.242], [5.166, 1.026, 21.442], [4.563, 0.172, 16.862], [6.248, 3.066, 19.75], [9.169, 4.522, 23.023], [3.155, 4.085, 18.77], [8.021, 9.775, 23.452], [4.72, 5.636, 15.581], [2.446, 3.381, 16.497], [7.689, 4.52, 21.644], [3.476, 1.35, 18.128], [6.577, 6.272, 21.93], [2.764, 9.776, 23.447], [8.023, 6.275, 23.452], [1.328, 2.776, 21.91], [6.454, 9.598, 19.803], [2.243, 5.893, 18.225], [9.601, 2.95, 15.825], [2.419, 9.786, 16.692], [6.581, 9.773, 21.926], [8.751, 1.0, 17.886], [0.893, 6.108, 19.802], [5.207, 2.771, 23.403], [5.162, 4.52, 21.444], [1.327, 6.278, 21.912], [2.444, 8.028, 21.628], [3.061, 6.416, 16.508], [7.692, 8.023, 21.639], [9.168, 8.024, 23.022], [9.879, 4.579, 19.336], [9.171, 9.712, 19.601], [5.163, 8.016, 21.444], [8.022, 2.77, 23.456], [9.17, 1.024, 23.021], [5.208, 6.269, 23.403], [2.769, 8.138, 15.106], [-0.088, 4.526, 21.431], [7.483, 2.522, 18.33], [9.035, 2.694, 19.707], [9.269, 8.563, 17.338], [-0.035, 2.777, 23.388], [5.03, 4.673, 19.367], [8.276, 4.313, 18.003], [3.911, 4.525, 23.024], [5.207, 9.773, 23.393], [7.564, 9.833, 18.116], [6.347, 6.202, 19.819], [2.446, 1.025, 21.626], [0.774, 1.537, 17.525], [3.911, 8.024, 23.024], [0.475, 4.795, 17.542], [6.193, 0.992, 17.871], [10.209, 1.034, 19.3], [2.442, 4.529, 21.628], [-0.036, 6.275, 23.389], [5.274, 7.976, 19.394], [-0.083, 1.031, 21.43], [3.912, 1.024, 23.023], [3.839, 9.209, 18.668], [8.965, 6.449, 19.064], [7.694, 1.023, 21.636], [7.53, 6.144, 17.437], [2.765, 2.776, 23.439], [2.765, 6.278, 23.444], [10.128, 4.638, 15.886], [1.86, 1.479, 11.953], [4.747, 3.797, 15.01], [6.425, 8.52, 14.959], [1.301, 9.982, 19.446], [6.619, 7.954, 17.883], [4.257, 9.211, 12.392], [2.278, 2.577, 18.145], [6.467, 6.674, 15.599], [0.16, 1.514, 15.823], [1.83, 6.296, 12.336], [9.782, 8.826, 15.627], [3.829, 6.453, 19.309], [1.136, 2.736, 19.626], [2.676, 3.856, 13.429], [5.746, 9.124, 13.334], [1.27, 4.705, 12.901], [4.071, 6.818, 14.199], [8.921, 5.853, 16.04], [3.156, 2.717, 14.886], [6.757, 9.939, 16.126], [1.481, 7.892, 18.187], [1.458, 1.72, 14.722], [0.453, 5.066, 14.422], [9.782, 0.082, 15.446]]}, "run_times": ["melt and quench of 2 cells with the learned potential PET-MAD, 64 runs (169 atoms): 3,325 to 6,371 s each on 4 vCPUs (AMD EPYC, Intel Xeon).", "r²SCAN relaxation, 128 runs (169 atoms): 109 to 1,990 s each on 16 vCPUs (AMD EPYC, Intel Xeon).", "HSE06 single point, 4 runs (169 atoms): 419 to 728 s each on 16 vCPUs (AMD EPYC, Intel Xeon)."]}